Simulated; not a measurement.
{"formula": "Mn2SeBr2", "space_group": "R-3m", "property": "effective masses", "method": {"name": "r²SCAN+rVV10 without spin–orbit coupling or phonons, as the bare bands' conductivity masses, averaged over each edge's carriers at 300 K", "program": "The DFT code and BoltzTraP2 26.3.1", "known_error": "We have no test on magnets, whose masses depend strongly on the functional."}, "notes": ["A carrier's mass is the harmonic mean over directions.", "The distance to the next band is the least at one k-point, among the states within 0.1 eV of the edge.", "Spin–orbit coupling splits a degenerate valence top, and can make the holes' density-of-states mass lighter.", "The moments are held in their order, which a real crystal may have lost at 300 K. Another order, even of nearly the same energy, can halve or double a heavy mass.", "Values are capped at 50 mₑ. A heavier mass is only rough, and the interpolation's noise can make it far too light.", "Coordinates of k are in the reciprocal axes of the conventional cell.", "The remaining notes are on the crystal's structure and ground state.", "Without a U, the gap in r²SCAN+rVV10 of a compound with moments on an open d shell can be several times too narrow.", "r²SCAN+rVV10 can choose the wrong magnetic order, or give one to a crystal that really has none."], "values": {"electron_mass_mₑ": 1.4, "electron_masses_by_direction_mₑ": {"in the ab plane": 0.93, "along c": "over 50"}, "electron_density_of_states_mass_mₑ": 5.7, "effective_density_of_conduction_states_at_300_K_per_cm3": 3.4e+20, "conduction_bottom_at": "zone-boundary point k = (0.5, 0, 0.5)", "distance_to_the_next_conduction_band_of_its_spin_eV": 0.88, "hole_mass_mₑ": 1.2, "hole_masses_by_direction_mₑ": {"in the ab plane": 0.84, "along c": 17}, "hole_density_of_states_mass_mₑ": 2.7, "effective_density_of_valence_states_at_300_K_per_cm3": 1.1e+20, "valence_top_at": "zone-boundary point k = (0, 0, 1.5)", "distance_to_the_next_valence_band_of_its_spin_eV": 0.0}, "structure": {"cell": {"a": 3.827, "c": 28.019}, "sites": [["Mn", "6c", 0, 0, 0.3891], ["Se", "3a", 0, 0, 0], ["Br", "6c", 0, 0, 0.2237]], "relaxed_in": "r²SCAN+rVV10", "starting_structure": "a calculated one from the Alexandria database"}, "ground_state": {"method": "r²SCAN+rVV10", "program": "dft", "energy_above_hull_meV_per_atom": 14, "magnetic_order": "antiferromagnetic"}, "notes_on_the_results": {"notes": ["Electrons, whose edge lies at the zone-boundary point k = (0.5, 0, 0.5): 0.93 mₑ in the ab plane and 65 along c, with a harmonic mean of 1.38. Their density-of-states mass, with all bands and valleys, is 5.68 mₑ. At the edge's own wavevector, the next band of its spin lies 1.06 eV higher. Among the states within 0.1 eV of the edge, that vertical distance falls to about 0.88 eV.", "Two bands of one spin meet at the valence top, to within 5 meV."]}, "run_times": {"this_property": ["r²SCAN+rVV10 single point with band energies, 6 runs (5 atoms, 432 k-points, spin-polarised): from 12 s (bands at 255 k-points) to 23 s (bands at 320 k-points) on 16 vCPUs (Intel Xeon), summing to 1.7 min.", "BoltzTraP2, band interpolation and Boltzmann transport (5 atoms, 8 bands, 640 irreducible k-points): 44 s on 4 vCPUs (Intel Xeon).", "Together these used 31 vCPU-minutes."]}}